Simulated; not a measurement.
{"formula": "TbNiSi2", "space_group": "Cmcm", "property": "Bader charges", "method": {"name": "r²SCAN, with Bader's analysis of the density", "program": "our DFT code", "known_error": "In our tests on ten compounds of lanthanides with 4f in the core, our DFT code's charge on the lanthanide was 0.03 to 0.08 e higher than VASP's, and no other element's differed by more."}, "notes": ["Sites are numbered by element in the order of the structure's list, and are given only where an element's atoms differ by 0.05 e or more.", "A Bader charge is not an oxidation state: in a salt it's usually smaller, and in an alloy it also counts how the atoms share the space.", "Our own script averages the atoms' charges, and gives any maximum of the density on a bond between two like atoms of a non-metal or metalloid to those atoms.", "Electrons between the atoms, as in an electride, count as an atom's unless the density has a maximum there.", "The remaining notes are on the crystal's structure and ground state.", "Tb is calculated as trivalent, with its 4f electrons held in the core, so their moment and levels are left out. Its PAW file is pslibrary's, regenerated with an added f projector that was set by agreement with VASP."], "values": {"mean_charges_e": {"Tb": 1.57, "Ni": -0.98, "Si": -0.3}, "charges_of_unlike_sites_e": {"Si1": -0.72, "Si2": 0.12}, "mean_basin_volumes_Å3": {"Tb": 16.1, "Ni": 14.7, "Si": 16.9}}, "structure": {"cell": {"a": 3.998, "b": 16.308, "c": 3.968}, "sites": [["Tb", "4c", 0, 0.1064, 0.25], ["Ni", "4c", 0, 0.3215, 0.25], ["Si", "4c", 0, 0.4597, 0.25], ["Si", "4c", 0, 0.7498, 0.25]], "relaxed_in": "r²SCAN", "starting_structure": "a measured one from the Crystallography Open Database"}, "ground_state": {"method": "r²SCAN", "program": "our DFT code", "energy_above_hull_meV_per_atom": 0, "magnetic_order_without_4f_moments": "none"}, "run_times": {"this_property": ["Our DFT code, r²SCAN single point with Bader charges (8 atoms, 720 k-points): 73 s on 4 vCPUs (Intel Xeon)."]}}